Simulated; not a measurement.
{"material": "amorphous Ge₄₈Te₅₂", "family": "selector and phase-change alloys", "design": {"base": "Ge", "second": "Te", "second_percent": 52, "third": null, "third_percent": 0, "fourth": null, "fourth_percent": 0}, "nominal_atomic_percent": {"Ge": 48.0, "Te": 52.0}, "method": "One cell of this glass, which learned potentials quenched from the melt and DFT then relaxed. One cell's values scatter about the glass's. The melts were cooled under a load, which was chosen to bring six trial glasses near their measured densities. So fast a quench leaves more disorder than a real glass has, and the composition may really crystallise or unmix. The cells were relaxed in r²SCAN+rVV10 at one k-point, without spin, first by VASP and then more tightly by our DFT code, which moved this cell's atoms by up to 1.08 Å. The density, the neighbours, the spectrum and HSE06's levels are our DFT code's, of the cells as it left them. The moduli, the formation energy and any dielectric constant are VASP's, of the cells as VASP had left them. A cell counts as relaxed if no force is over 0.15 eV/Å. A learned potential proposes how the ions follow a strain or a field, and directions in which it slides are pinned. That can leave one cell's modulus a fifth too high. The moduli are Voigt's averages, an upper bound. Neighbours are counted within 0.4 Å of the sum of their covalent radii but not across four-membered rings, and their means are over the atoms. The mean bond length averages each kind of bond's median. The formation energy is from the elements' crystals and molecules, whose runs had their own cutoff and k-meshes, with no correction. The electrons' responses are plain r²SCAN's. The spectrum is our DFT code's, of independent electrons on a 2×2×2 mesh, with the empty bands raised by HSE06's shift. Tauc's line is fitted where α is 100,000 to 400,000 per cm. The index is at 1550 nm, from that spectrum alone. The index leaves out the defects' absorption, below the Tauc gap or under 0.25 eV in r²SCAN. A nearly gapless cell's index can be a fifth from the others'. In plain r²SCAN this cell's gap is 0.29 eV at Γ, but 0.07 eV on the spectrum's mesh, so a gap at Γ overstates its band gap.", "check_against_measurements": {"summary": "Against measurements on chalcogenide films and glasses, this method's mean error, and its root-mean-square error in a change, were: density 3% low and 4% (32 cases, and 1 with no value); Young's modulus 14% low and 20% (32 cases); index 7% high and 11% (18 cases); dielectric constant κ 4% high and 24% (8 cases, and 2 with no value); Tauc gap 22% low and 29% (27 cases). Over amorphous materials of all sorts, they were 1% high and 2% for 50 bond lengths, and 1% high and 13% for 53 coordination numbers. Between like materials the Tauc gap did no better than predicting no change. There were too few cases to judge dielectric constant κ. No formation energy or thermal conductivity was compared. The check didn't have our DFT code's relaxation, spectra and levels, so the errors with those are untested.", "properties": {"density": {"bar": "met", "least_change_taken_as_resolved": "10%"}, "Young's modulus": {"bar": "missed, with an error in a change of 20%, against a bar of 13% and 44% for predicting no change", "least_change_taken_as_resolved": "22%"}, "refractive index": {"bar": "missed, with an error in a change of 11%, against a bar of 3.5% and 22% for predicting no change", "least_change_taken_as_resolved": "13%"}, "mean bond length": {"bar": "missed, with an error in a change of 2.7% among films, against a bar of 2% and 22% for predicting no change", "least_change_taken_as_resolved": "4%"}, "mean coordination number": {"bar": "missed, with an error in a change of 13% (15% among films), against a bar of 10% and 69% for predicting no change", "least_change_taken_as_resolved": "17%"}}, "failed": {"Tauc gap, between like materials": "an error in a change of 29%, against a bar of 9% and 24% for predicting no change"}}, "atoms_in_the_cell": {"Ge": 48, "Te": 52}, "density_g_per_cm3": 5.664, "youngs_modulus_gpa": null, "mean_coordination": 2.96, "mean_bond_length_angstrom": 2.707, "formation_energy_ev_per_atom": 0.057, "refractive_index": 4.859, "bulk_modulus_gpa": null, "shear_modulus_gpa": null, "hse06_gap_between_levels_at_gamma_ev": 0.417, "failures": ["It gave no response to a field. As VASP had left it, its gap in r²SCAN is under 0.25 eV, which is too narrow for a finite field."], "structure_from_the_learned_potential": {"cubic_cell_side_angstrom": 14.307, "positions_angstrom": {"Ge": [[14.118, 11.495, 5.807], [4.477, 0.081, 10.583], [4.743, 7.967, 3.602], [6.221, 0.37, 3.542], [8.873, 8.117, 10.267], [8.781, 2.473, 6.548], [10.887, 12.804, 7.447], [0.689, 14.101, 13.699], [13.715, 14.054, 8.395], [7.777, 4.957, 11.567], [8.582, 8.127, 3.019], [10.292, 1.038, 3.32], [3.637, 10.857, 11.308], [5.611, 4.082, 8.358], [2.892, 7.19, 9.431], [12.151, 13.562, 2.864], [8.944, 0.575, 1.193], [10.497, 8.05, 13.664], [1.232, 4.663, 12.303], [8.254, 1.022, 13.13], [11.484, 0.281, 11.712], [13.93, 2.043, 14.203], [6.162, 1.744, 11.839], [0.926, 7.987, 4.672], [1.349, 12.75, 1.353], [11.31, 7.629, 9.71], [9.514, 11.419, 13.781], [7.592, 4.561, 3.295], [9.453, 8.928, 6.353], [1.848, 13.04, 5.418], [4.801, 11.812, 7.756], [13.689, 10.545, 13.149], [1.527, 4.039, 7.084], [1.763, 14.186, 3.214], [3.369, 5.087, 11.02], [4.78, 14.07, 0.095], [6.179, 6.746, 0.418], [14.041, 6.678, 12.538], [2.237, 6.777, 1.397], [2.181, 10.038, 13.208], [9.547, 11.86, 3.296], [13.485, 7.756, 7.738], [5.476, 8.024, 6.07], [5.889, 9.615, 8.062], [12.402, 3.751, 9.064], [13.5, 5.084, 2.121], [12.607, 5.782, 6.309], [5.062, 0.523, 5.983]], "Te": [[13.871, 11.221, 2.318], [13.985, 1.397, 2.851], [13.119, 11.352, 8.43], [9.988, 3.523, 4.273], [7.777, 6.81, 5.802], [6.886, 2.449, 1.762], [7.797, 2.683, 9.983], [3.782, 1.294, 2.478], [4.173, 11.784, 5.197], [7.877, 10.596, 4.971], [6.322, 9.147, 1.846], [4.696, 5.558, 2.541], [2.632, 12.12, 9.234], [13.185, 3.191, 6.457], [8.795, 5.896, 1.243], [8.422, 10.176, 8.659], [3.473, 7.677, 13.44], [2.467, 0.867, 6.829], [2.45, 9.192, 2.902], [12.742, 13.885, 5.776], [7.145, 6.337, 9.373], [11.583, 5.994, 11.814], [5.328, 4.221, 12.753], [0.292, 5.587, 9.079], [1.107, 5.46, 4.192], [8.798, 0.056, 5.274], [14.199, 12.763, 11.62], [6.339, 13.885, 8.174], [14.099, 2.653, 11.463], [10.15, 2.731, 12.391], [3.993, 6.062, 7.161], [9.042, 13.327, 11.577], [5.699, 12.324, 11.955], [13.718, 7.469, 0.739], [3.662, 11.699, 0.847], [6.123, 3.078, 5.909], [11.564, 3.179, 0.525], [12.759, 8.886, 4.627], [11.5, 6.457, 3.984], [4.996, 8.768, 10.397], [11.211, 10.151, 12.004], [10.511, 5.601, 7.987], [1.486, 3.947, 0.543], [7.456, 12.737, 1.701], [11.241, 0.799, 8.974], [1.61, 8.913, 6.993], [3.297, 2.952, 9.389], [0.346, 8.819, 11.131], [2.893, 0.943, 12.859], [11.33, 13.448, 0.259], [7.977, 8.594, 12.7], [10.407, 9.768, 1.76]]}}, "structure_relaxed_by_dft": {"cubic_cell_side_angstrom": 14.37, "positions_angstrom": {"Ge": [[14.076, 11.404, 5.949], [4.478, 0.006, 10.805], [4.685, 8.084, 3.674], [5.711, 13.881, 4.063], [8.929, 8.119, 10.203], [8.842, 2.645, 6.537], [10.8, 12.799, 7.532], [0.773, 14.165, 13.774], [13.593, 14.214, 8.371], [7.793, 4.897, 11.566], [8.626, 8.318, 3.022], [10.138, 0.884, 3.308], [3.68, 10.785, 11.292], [5.433, 4.119, 8.485], [2.87, 7.243, 9.362], [11.856, 13.402, 2.899], [8.633, 0.882, 1.276], [10.511, 8.183, 13.561], [1.177, 4.612, 12.347], [8.323, 1.124, 13.162], [11.485, 0.263, 11.621], [14.042, 1.931, 0.381], [6.199, 1.71, 11.867], [0.934, 8.034, 4.661], [1.374, 12.772, 1.347], [11.414, 7.793, 9.711], [9.811, 11.775, 13.873], [7.786, 4.641, 3.172], [9.644, 9.047, 6.33], [1.736, 13.023, 5.394], [4.731, 11.859, 7.687], [13.691, 10.656, 13.192], [1.609, 4.141, 7.422], [1.671, 14.245, 3.222], [3.298, 5.066, 10.975], [4.819, 14.369, 0.445], [6.242, 6.827, 0.494], [14.069, 6.668, 12.649], [2.317, 6.76, 1.445], [2.206, 9.899, 13.22], [9.616, 11.953, 3.033], [13.581, 7.792, 7.735], [5.64, 7.974, 6.078], [5.878, 9.671, 7.979], [12.504, 3.804, 9.378], [13.611, 5.079, 2.096], [12.831, 5.741, 6.356], [5.107, 0.699, 6.199]], "Te": [[14.075, 11.137, 2.414], [13.992, 1.497, 3.042], [13.112, 11.437, 8.546], [10.141, 3.391, 4.158], [7.986, 6.88, 5.752], [6.791, 2.725, 1.571], [7.713, 2.685, 9.915], [3.878, 1.224, 2.808], [4.113, 11.777, 5.05], [8.145, 10.867, 4.966], [6.287, 9.235, 1.872], [4.876, 5.636, 2.695], [2.608, 12.078, 9.24], [13.468, 3.102, 6.82], [9.037, 6.198, 1.311], [8.422, 10.181, 8.546], [3.588, 7.576, 13.522], [2.513, 0.76, 6.81], [2.34, 9.256, 2.792], [12.654, 13.815, 5.805], [7.318, 6.236, 9.322], [11.566, 6.133, 11.843], [5.261, 4.198, 12.659], [0.233, 5.723, 9.288], [1.143, 5.498, 4.167], [8.708, 0.149, 5.436], [0.142, 12.775, 11.678], [6.358, 13.842, 8.191], [14.229, 2.563, 11.372], [10.329, 2.683, 12.356], [3.916, 6.146, 7.038], [9.013, 13.393, 11.696], [5.724, 12.268, 11.942], [13.817, 7.472, 0.786], [3.758, 11.914, 0.891], [6.078, 3.147, 5.984], [11.766, 3.342, 0.436], [12.8, 8.912, 4.618], [11.619, 6.33, 4.024], [5.058, 8.715, 10.28], [11.261, 10.37, 11.957], [10.675, 5.77, 7.965], [1.539, 3.897, 0.541], [7.636, 12.794, 1.356], [11.039, 0.839, 8.945], [1.621, 9.062, 6.976], [3.062, 2.852, 9.444], [0.408, 8.865, 11.291], [2.991, 1.011, 13.079], [11.723, 13.515, 0.225], [8.016, 8.609, 12.601], [10.419, 9.859, 1.626]]}}, "structure_as_vasp_had_left_it": {"cubic_cell_side_angstrom": 14.374, "positions_angstrom": {"Ge": [[14.145, 11.433, 5.911], [4.462, 0.027, 10.612], [4.736, 8.1, 3.649], [6.21, 0.344, 3.599], [8.928, 8.214, 10.361], [8.865, 2.565, 6.606], [10.849, 12.758, 7.568], [0.778, 14.184, 13.703], [13.664, 14.251, 8.335], [7.782, 4.887, 11.711], [8.522, 8.241, 3.02], [10.284, 0.919, 3.385], [3.659, 10.859, 11.247], [5.471, 4.244, 8.449], [2.844, 7.285, 9.353], [12.077, 13.411, 2.843], [9.003, 0.697, 1.169], [10.503, 8.115, 13.753], [1.161, 4.576, 12.348], [8.265, 1.068, 13.144], [11.529, 0.267, 11.623], [13.997, 1.886, 0.327], [6.172, 1.699, 11.798], [0.923, 8.062, 4.687], [1.408, 12.763, 1.234], [11.391, 7.783, 9.783], [9.581, 11.544, 13.904], [7.78, 4.636, 3.329], [9.605, 9.019, 6.404], [1.842, 13.01, 5.392], [4.741, 11.884, 7.642], [13.847, 10.577, 13.27], [1.622, 4.161, 7.328], [1.712, 14.143, 3.171], [3.305, 5.114, 11.039], [4.767, 0.026, 0.317], [6.21, 6.767, 0.467], [14.065, 6.635, 12.646], [2.298, 6.743, 1.464], [2.225, 9.897, 13.17], [9.526, 11.938, 3.281], [13.549, 7.804, 7.768], [5.704, 8.042, 6.07], [5.883, 9.71, 8.016], [12.513, 3.767, 9.363], [13.495, 5.124, 2.18], [12.762, 5.76, 6.394], [5.152, 0.692, 6.021]], "Te": [[13.998, 11.16, 2.146], [13.946, 1.314, 2.987], [13.194, 11.434, 8.503], [10.185, 3.419, 4.283], [8.005, 6.805, 5.96], [6.89, 2.519, 1.881], [7.765, 2.773, 9.951], [3.702, 1.34, 2.583], [4.22, 11.851, 5.06], [7.911, 10.635, 5.004], [6.252, 9.215, 1.747], [4.859, 5.62, 2.716], [2.601, 12.126, 9.172], [13.458, 3.1, 6.789], [8.972, 6.04, 1.295], [8.425, 10.213, 8.634], [3.556, 7.539, 13.521], [2.546, 0.856, 6.677], [2.39, 9.24, 2.82], [12.655, 13.81, 5.809], [7.289, 6.311, 9.517], [11.548, 6.102, 11.897], [5.241, 4.138, 12.733], [0.251, 5.705, 9.251], [1.094, 5.521, 4.18], [8.719, 0.09, 5.382], [0.009, 12.762, 11.691], [6.362, 13.879, 8.121], [14.278, 2.521, 11.273], [10.272, 2.68, 12.324], [3.951, 6.203, 7.022], [9.045, 13.345, 11.698], [5.732, 12.335, 11.831], [13.809, 7.467, 0.787], [3.793, 11.902, 0.77], [6.146, 3.204, 6.01], [11.691, 3.262, 0.389], [12.817, 8.992, 4.671], [11.588, 6.427, 4.059], [5.025, 8.761, 10.31], [11.331, 10.281, 12.175], [10.62, 5.74, 8.035], [1.472, 3.847, 0.535], [7.54, 12.86, 1.577], [11.073, 0.821, 8.945], [1.603, 9.039, 7.03], [3.135, 2.942, 9.4], [0.439, 8.785, 11.234], [2.955, 1.005, 12.912], [11.357, 13.568, 0.27], [8.021, 8.798, 12.769], [10.394, 9.818, 1.807]]}}, "notes_on_the_results": {"why_null": "Values of youngs_modulus_gpa, bulk_modulus_gpa and shear_modulus_gpa that aren't known to be sound are left out."}, "run_times": ["melt and quench on a learned NEP in LAMMPS, and an anneal on PET-MAD-S 1.6, 6 runs (100 atoms): 941 to 1,327 s each on 4 vCPUs (AMD EPYC).", "r²SCAN+rVV10 relaxation in our DFT code, 6 runs (100 atoms): 84 to 244 s each on 8 vCPUs (AMD EPYC).", "r²SCAN optical spectrum and HSE06 levels in our DFT code, 6 runs (100 atoms): 118 to 364 s each on 16 vCPUs (AMD EPYC, Intel Xeon)."]}